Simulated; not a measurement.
{"property": "formation energy and charge levels of a defect in a 2D semiconductor or insulator", "host": "monolayer MoTe₂ (2H)", "formula": "MoTe2", "defect": "Au on a site of Te", "symbol": "Au_Te", "series": ["Atoms on a site of Te, in monolayer MoTe₂, with what is put in changing", "Monolayers with Au on the site of an anion, with the host changing"], "method": "Plane-wave PAW DFT in our DFT code, on a free-standing monolayer that repeats only in its plane, with no symmetry and no vibrations. r²SCAN+rVV10 made 73 rough relaxations in a cell of 36 sites at one k-point, from different sites, remade bonds, random moves and net spins, and from the lowest neutral shapes among 120 relaxations in the learned potential PET-MAD and in another. r²SCAN+rVV10 relaxed the lowest few at each charge in the main cell of 108 sites at Γ, and HSE06, which has no dispersion here, relaxed the lowest few of those, and each charge's shape at the next. r²SCAN+rVV10 also tried HSE06's lowest. rev-vdW-DF2 relaxed only r²SCAN+rVV10's lowest, or failing that HSE06's. Each of these three functionals has its own lattice, which is held. Forces were brought under 0.025 eV/Å. The charges from −2 to +2 were tried. The screened hybrid is a single point on HSE06's structure. It is r²SCAN with a share of exact exchange that follows the sheet's calculated screening, from 5% at short range to 100% at long range. Spin–orbit coupling is only in the values that name it, which are single points with any moment along the normal. Each listed charge's lowest state in the main cell was tested by our DFT code's search for lower electronic states. A charged cell is corrected to a lone defect by our own form of the dielectric-slab correction (after Komsa and others, Phys. Rev. X 4, 031044), with r²SCAN+rVV10's static polarisabilities and the far atoms' potentials.", "lab_check_and_known_error": "This kind missed its lab check for levels, sites and ionisation energies, and passed it for the type of doping. The levels were measured by tunnelling in Mo and W dichalcogenides on substrates, while these sheets are free, and are themselves uncertain by 0.1 to 0.35 eV. With spin–orbit shifts added, HSE06's one-electron levels missed 21 measured depths by 0.30 eV on average (14% of the gap, against a mark of 10%), mostly by being shallower, and ordered 87% of clearly different pairs rightly. Its charge transition levels missed 12 by 0.29 eV (15%), the screened hybrid's by 0.27 (14%), and both ordered only 55% rightly. HSE06 had the measured type of doping in 24 of 26 cases, and the site, shape or spin in 10 of 14, some of them measured on thicker crystals, and two hosts' ionisation energies missed by 3% on average. Before doubtful measurements were set aside those were 25 of 29, 10 of 15 and, for three hosts, 6%. No formation energy was checked against a measurement. In r²SCAN+rVV10, and mostly in Mo and W dichalcogenides, a cell about twice as large moved formation energies and levels by 0.02 eV on average (under 1% of the mean energy or gap), though a shallow carrier's can move by 0.2. In that functional VASP repeated 49 formation energies to 0.02 eV on average (0.7% of their mean size), and 99 levels to under 0.01 eV (0.3% of the gap). In 59 cases from across this kind, a search with three times the starts found an HSE06 state that was over 0.1 eV lower (4% of a typical gap) at 10 of 195 charges, by up to 0.85 eV, though at none in a Mo or W dichalcogenide.", "definitions": "A defect counts as named while its guests stay near their sites and no other atom leaves its own by most of a bond. Other defects of the same atoms, such as swaps, weren't searched in full. Charge transition levels are thermodynamic, between the lowest shapes and spins found at each charge, and include the weakly screened energy of charging a sheet in vacuum. Of the band gaps, only the screened hybrid's and G₀W₀'s have that energy too, so a level just beyond another method's edge (a negative depth) can be inside a free sheet's gap. The screened hybrid's depths can be a few tenths of an eV too large, as its gap is mostly wider than G₀W₀'s and lacks spin–orbit coupling. A substrate or a dielectric would narrow the gap, and make donors and acceptors shallower. A carrier spreads over the cell if its mean weight on the outer half of the atoms is over 60% of that on all. A charge that is only such a carrier isn't counted, and a method that doesn't hold a charge has no value for its levels. A defect that is positive at mid-gap acts as a donor, and one that is negative as an acceptor, while a neutral one may still be a deep trap. There two charges are given where a level lies within 0.1 eV, and a neutral defect's spread carrier counts as given up. The screening length is 2π times the in-plane polarisability. One-electron levels are Kohn–Sham eigenvalues above that method's valence band, aligned by the far atoms with no charge correction. They're among the ten bands on either side of the last filled one, less those that spread over the cell. Without spin or spin–orbit coupling each holds two electrons. HSE06's solid reservoirs have r²SCAN+rVV10's cells, which are scaled to its own minimum unless they hold layers, chains or molecules. In a limit that is rich in one of the host's elements, the monolayer sets the other's, and no further compound is considered. A method in which the monolayer is unstable against its elements has no such limits. Heights count from the bent sheet, and nearest atoms are in Å from the defect's middle, with z along the normal. Moments are Hirshfeld's. A small v is a vacancy.", "notes": ["In r²SCAN+rVV10 the level to the charge +2 lies well inside the valence band, and isn't listed.", "In HSE06 the level to the charge -2 lies well inside the conduction band, and isn't listed."], "host_values": {"lattice_constants_Å": {"HSE06": [3.512], "r²SCAN+rVV10": [3.54], "rev-vdW-DF2": [3.538]}, "bonds_in_HSE06_Å": {"Mo–Te": [2.7]}, "band_gap_eV": {"HSE06": 1.57, "screened hybrid": 1.9, "r²SCAN+rVV10": 1.17, "rev-vdW-DF2": 1.11, "r²SCAN+rVV10 with spin–orbit coupling": 1.04, "G₀W₀ from r²SCAN, on HSE06's structure": 1.67}, "valence_band_from_the_vacuum_eV": {"HSE06": -5.22, "screened hybrid": -5.4, "r²SCAN+rVV10": -5.08, "rev-vdW-DF2": -5.08, "r²SCAN+rVV10 with spin–orbit coupling": -4.95}, "static_screening_length_in_r²SCAN+rVV10_Å": 67.6, "carriers_trapped_by_the_perfect_sheet": {"about": "In the same cells and methods, the sheet with no defect was searched for a pair of holes or of electrons that traps itself, from joined atoms and broken bonds, and in HSE06 for a single carrier, from a few distortions. A positive depth means that they are lower trapped than in the band, and a negative one that the state is metastable. No barrier to trapping was calculated, and none of this was checked against a measurement.", "states": [{"carriers": "an electron", "structure_in_HSE06": "No bond is made or broken. The largest moment is 0.78 μB, on Mo.", "transition": "(0/-1)", "below_the_conduction_band_eV": {"HSE06": -0.06, "screened hybrid": 0.02}}, {"carriers": "two electrons", "structure_in_HSE06": "No bond is made or broken. The largest moment is 0.80 μB, on Mo.", "transition": "(0/-2)", "below_the_conduction_band_eV": {"HSE06": -0.33, "screened hybrid": -0.24}}]}, "formation_energy_eV_per_formula_unit": {"HSE06": -1.0, "r²SCAN+rVV10": -0.66, "rev-vdW-DF2": -0.53}}, "formation_energy_when_neutral_eV": {"from fcc Au and solid Te (P3_121)": {"HSE06": 2.41, "r²SCAN+rVV10": 2.49, "rev-vdW-DF2": 2.25}, "on the two limits": "They are lower bounds, since a guest's own compounds with the host's elements may form first, which can raise them by several eV.", "Mo-rich, with Au from fcc Au": {"HSE06": 1.91, "r²SCAN+rVV10": 2.16, "rev-vdW-DF2": 1.99}, "Te-rich, with Au from fcc Au": {"HSE06": 2.41, "r²SCAN+rVV10": 2.49, "rev-vdW-DF2": 2.25}}, "charge_with_the_Fermi_level_at_mid_gap": {"HSE06": "0", "screened hybrid": "0", "r²SCAN+rVV10": "0", "rev-vdW-DF2": "0"}, "charges_stable_within_the_gap": {"HSE06": [1, 0, -1], "screened hybrid": [1, 0, -1]}, "charge_transition_levels": [{"transition": "(+1/0)", "from_the_vacuum_eV": {"HSE06": -4.77, "screened hybrid": -4.73, "r²SCAN+rVV10": -4.78, "rev-vdW-DF2": -4.75, "r²SCAN+rVV10 with spin–orbit coupling": -4.77}, "above_the_valence_band_eV": {"HSE06": 0.44, "screened hybrid": 0.67, "r²SCAN+rVV10": 0.29, "rev-vdW-DF2": 0.33, "r²SCAN+rVV10 with spin–orbit coupling": 0.17}, "below_the_conduction_band_eV": {"HSE06": 1.13, "screened hybrid": 1.23, "r²SCAN+rVV10": 0.88, "rev-vdW-DF2": 0.78, "r²SCAN+rVV10 with spin–orbit coupling": 0.86}}, {"transition": "(0/-1)", "from_the_vacuum_eV": {"HSE06": -4.17, "screened hybrid": -4.11, "r²SCAN+rVV10": -4.16, "rev-vdW-DF2": -4.09, "r²SCAN+rVV10 with spin–orbit coupling": -4.15}, "above_the_valence_band_eV": {"HSE06": 1.04, "screened hybrid": 1.29, "r²SCAN+rVV10": 0.92, "rev-vdW-DF2": 0.99, "r²SCAN+rVV10 with spin–orbit coupling": 0.8}, "below_the_conduction_band_eV": {"HSE06": 0.53, "screened hybrid": 0.61, "r²SCAN+rVV10": 0.26, "rev-vdW-DF2": 0.12, "r²SCAN+rVV10 with spin–orbit coupling": 0.24}}], "agreement_of_the_methods": "HSE06, r²SCAN+rVV10 and rev-vdW-DF2 agree on the sign of the formation energy from the elements, and span 0.24 eV, or 10% of the largest. HSE06, screened hybrid, r²SCAN+rVV10 and rev-vdW-DF2 agree on its charge at mid-gap. From the vacuum, the 4 functionals' (+1/0) levels span 0.05 eV, or 3% of HSE06's gap. From the vacuum, the 4 functionals' (0/-1) levels span 0.08 eV, or 5% of HSE06's gap.", "states": [{"charge": 1, "method": "HSE06", "net_spin_μB": 0, "structure": "One Au lies on a site of Te, with 3 Mo at 2.75 Å.", "Bader_charges_e": ["Au -0.36"], "one_electron_levels_in_the_gap_eV": {"HSE06": ["1.07 (×2): empty, 64% on Mo, 26% on Te, 10% on Au"], "r²SCAN+rVV10 with spin–orbit coupling": ["0.51 (×2): empty", "0.60 (×2): empty"]}, "charge_correction_eV": 0.66, "nearest_atoms": ["Au 0.00 0.00 1.78", "Mo 0.00 -2.04 -0.07", "Mo -1.76 1.02 -0.07", "Mo 1.76 1.02 -0.07", "Te 1.72 -2.99 1.77", "Te 3.45 0.00 1.77", "Te 1.73 2.99 1.77", "Te -1.73 2.99 1.77", "Te -1.73 -2.99 1.77", "Te -3.46 0.00 1.77", "Te 0.00 0.00 -1.84"], "next_states_found": [{"higher_by_eV": {"HSE06": 0.44}, "net_spin_μB": 2, "structure": "One Au lies 0.08 Å inwards and 0.09 Å sideways from a site of Te, with 3 Mo at 2.73 Å."}]}, {"charge": 0, "method": "HSE06", "net_spin_μB": 1, "structure": "One Au lies 0.06 Å sideways from a site of Te, with 3 Mo at 2.73 and 2.75 (×2) Å.", "largest_moments_μB": ["Mo 0.67", "Mo 0.66", "Mo -0.26", "Mo -0.14", "Au 0.08", "Mo -0.06", "Mo -0.06"], "Bader_charges_e": ["Au -0.40"], "one_electron_levels_in_the_gap_eV": {"HSE06": ["0.32: up, filled, 62% on Mo, 30% on Te, 9% on Au", "1.17: up, empty, 66% on Mo, 24% on Te, 10% on Au", "1.29: down, empty, 65% on Mo, 25% on Te, 10% on Au", "1.46: down, empty, 63% on Mo, 28% on Te, 9% on Au"], "r²SCAN+rVV10 with spin–orbit coupling": ["0.31: filled", "0.67: empty", "0.76: empty", "0.92: empty"]}, "nearest_atoms": ["Au 0.00 0.00 1.72", "Mo 1.80 1.04 -0.06", "Mo 0.12 -2.07 -0.09", "Mo -1.73 1.13 -0.09", "Te -1.66 -2.97 1.75", "Te -3.40 0.05 1.75", "Te 3.50 0.02 1.77", "Te 1.77 3.02 1.77", "Te 1.80 -2.98 1.79", "Te -1.68 3.05 1.79", "Te 0.03 0.02 -1.82"]}, {"charge": -1, "method": "HSE06", "net_spin_μB": 2, "structure": "One Au lies 0.10 Å inwards from a site of Te, with 3 Mo at 2.74 Å.", "largest_moments_μB": ["Mo 0.81", "Mo 0.81", "Mo 0.81", "Mo -0.24", "Mo -0.24", "Mo -0.24", "Au 0.17"], "Bader_charges_e": ["Au -0.44"], "one_electron_levels_in_the_gap_eV": {"HSE06": ["0.45 (×2): up, filled, 63% on Mo, 28% on Te, 10% on Au", "0.10: down, filled, 75% on Mo, 24% on Te"], "r²SCAN+rVV10 with spin–orbit coupling": ["0.40: filled", "0.45: filled", "1.03: empty"]}, "charge_correction_eV": 0.64, "nearest_atoms": ["Au 0.00 0.00 1.65", "Mo 0.00 -2.11 -0.09", "Mo 1.83 1.06 -0.09", "Mo -1.83 1.06 -0.09", "Te 0.00 0.00 -1.80", "Te -1.74 3.01 1.77", "Te 3.47 0.00 1.77", "Te -3.47 0.00 1.77", "Te 1.74 -3.01 1.77", "Te 1.73 3.01 1.77", "Te -1.74 -3.01 1.77"], "next_states_found": [{"higher_by_eV": {"HSE06": 0.16}, "net_spin_μB": 0, "structure": "One Au lies 0.10 Å inwards and 0.05 Å sideways from a site of Te, with 3 Mo at 2.70, 2.75 and 2.77 Å. Its moments are opposed (a broken-symmetry state), so this isn't a true gap between multiplets."}]}], "lowest_neutral_shapes_of_the_search": [{"method": "r²SCAN+rVV10, roughly, in the small cell", "above_the_lowest_eV": 0.0, "net_spin_μB": 1, "structure": "One Au lies 0.11 Å inwards and 0.10 Å sideways from a site of Te, with 3 Mo at 2.73 Å."}, {"method": "r²SCAN+rVV10, roughly, in the small cell", "above_the_lowest_eV": 1.43, "net_spin_μB": 1, "structure": "One Mo lies in the sheet's middle plane, in a hollow, with 2 Mo at 2.62 Å, 6 Te at 2.70 (×3), 2.72, 2.87 and 2.90 Å and 1 Au at 2.87 Å. One Au lies 0.93 Å inwards and 0.90 Å sideways from a site of Te, with 3 Mo at 2.81, 2.83 and 2.87 Å and 3 Te at 2.82, 2.97 and 2.99 Å. A site of Mo is empty, and around it Te–Te is 3.64, 3.67 (×2), 3.69, 3.75 and 3.86 Å, against 3.54 and 3.59 Å in the perfect sheet. Those two sites are 2.72 Å apart."}, {"method": "r²SCAN+rVV10, roughly, in the small cell", "above_the_lowest_eV": 1.98, "net_spin_μB": 1, "structure": "One Mo lies 0.21 Å from the sheet's middle plane, in a hollow, with 2 Mo at 2.66 Å, 6 Te at 2.70 (×2), 2.72, 2.90 and 3.05 (×2) Å and 1 Au at 2.71 Å. One Au lies 0.08 Å outwards and 0.34 Å sideways from a site of Te, with 3 Mo at 2.69, 2.71 and 2.75 Å and 2 Te at 3.20 and 3.22 Å. A site of Mo is empty, and around it Te–Te is 3.42, 3.45, 3.57, 3.61, 3.73 and 3.76 Å, against 3.54 and 3.59 Å in the perfect sheet. Those two sites are 2.72 Å apart."}, {"method": "r²SCAN+rVV10, roughly, in the small cell", "above_the_lowest_eV": 2.01, "net_spin_μB": 1, "structure": "One Mo lies 0.32 Å from the sheet's middle plane, in a hollow, with 1 Au at 2.59 Å, 2 Mo at 2.65 Å and 6 Te at 2.68, 2.71 (×2), 2.88, 3.01 and 3.19 Å. One Au lies 0.36 Å inwards and 0.71 Å sideways from a site of Te, with 3 Mo at 2.59, 2.63 and 3.13 Å and 2 Te at 2.99 and 3.13 Å. A site of Mo is empty, and around it Te–Te is 3.40, 3.47, 3.51, 3.59, 3.69 and 4.09 Å, against 3.54 and 3.59 Å in the perfect sheet. Those two sites are 2.72 Å apart."}], "run_times": ["r²SCAN+rVV10 single point in our DFT code (36 atoms): 14 s on 4 vCPUs (AMD EPYC).", "r²SCAN+rVV10 rough relaxations of the search, up to eight in turn, in our DFT code, 18 runs (36 atoms): 26 to 1,846 s each on 4 vCPUs (AMD EPYC, Intel Xeon).", "relaxations with a learned potential, and not DFT (36 atoms): 7 s on one shared H100.", "relaxations with the learned potential PET-MAD, and not DFT (36 atoms): 59 s on 16 vCPUs (AMD EPYC).", "r²SCAN+rVV10 single point in our DFT code, 6 runs (108 atoms): 43 to 202 s each on 16 vCPUs (AMD EPYC, Intel Xeon).", "r²SCAN+rVV10 relaxation in our DFT code, 11 runs (108 atoms): 102 to 378 s each on 16 vCPUs (AMD EPYC).", "HSE06 single point in our DFT code (108 atoms): 14 s on one H100.", "HSE06 relaxation in our DFT code, 8 runs (108 atoms): 12 to 95 s each on one H200.", "HSE06 relaxation in our DFT code (108 atoms): 22 s on one H100.", "HSE06 search for a lower electronic state in our DFT code, 4 runs (108 atoms): 52 to 62 s each on one H200.", "r²SCAN+rVV10 search for a lower electronic state in our DFT code, 5 runs (108 atoms): 318 to 3,272 s each on 16 vCPUs (AMD EPYC, Intel Xeon).", "screened hybrid single point in our DFT code (108 atoms): 31 s on one H200.", "screened hybrid single point with a search for a lower electronic state in our DFT code, 4 runs (108 atoms): 55 to 168 s each on one H200.", "rev-vdW-DF2 single point in our DFT code (108 atoms): 26 s on 16 vCPUs (AMD EPYC).", "rev-vdW-DF2 relaxation with a search for a lower electronic state in our DFT code, 4 runs (108 atoms): 96 to 365 s each on 16 vCPUs (AMD EPYC).", "r²SCAN+rVV10 spin–orbit single point in our DFT code (108 atoms): 15 s on one H200.", "r²SCAN+rVV10 spin–orbit single point with a search for a lower electronic state in our DFT code, 2 runs (108 atoms): 22 to 64 s each on one H200.", "r²SCAN+rVV10 spin–orbit single point with a search for a lower electronic state in our DFT code, 2 runs (108 atoms): 57 to 59 s each on one H100."]}